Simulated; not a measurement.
{"formula": "AgCrP2S6", "space_group": "P2/c", "property": "altermagnetism and spin splitting", "method": {"name": "r²SCAN+rVV10", "program": "dft", "known_error": "Its classing of a given order agreed with a second analysis for all 137 antiferromagnets in our tests, so it is as sure as the calculated order and structure."}, "notes": ["The remaining notes are on the crystal's structure and ground state.", "Without a U, the gap in r²SCAN+rVV10 of a compound with moments on an open d shell can be several times too narrow.", "r²SCAN+rVV10 can choose the wrong magnetic order, or give one to a crystal that really has none."], "structure": {"cell": {"a": 6.763, "b": 10.6, "c": 5.877, "beta": 105.82}, "sites": [["Ag", "2e", 0, 0.0626, 0.25], ["Cr", "2e", 0, 0.4217, 0.25], ["P", "4g", 0.1695, 0.2536, 0.797], ["S", "4g", 0.2282, 0.4232, 0.9913], ["S", "4g", 0.2375, 0.2696, 0.4825], ["S", "4g", 0.2847, 0.1033, 0.9818]], "relaxed_in": "r²SCAN+rVV10", "starting_structure": "a measured one from the Crystallography Open Database"}, "values": {"is_altermagnet": false, "largest_spin_moment_within_a_sphere_μB": 2.7}, "ground_state": {"method": "r²SCAN+rVV10", "program": "dft", "energy_above_hull_meV_per_atom": 0, "magnetic_order": "antiferromagnetic"}, "notes_on_the_results": {"notes": ["In the calculated order, spins are opposed in all of the Cr–Cr pairs at 3.37 Å. The real crystal's pattern can be another.", "It isn't an altermagnet, since a translation takes one spin's atoms to the other's, which makes the two spins' bands the same at every k-point. None of the orders that were searched is one."]}}